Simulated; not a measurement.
{"title": "Re dissolved in C49 TiSi₂", "series": ["Guests in C49 TiSi₂, between the sites", "Guests in C49 TiSi₂, on the Si site", "Guests in C49 TiSi₂, on the Ti site", "Re in silicides, between the sites", "Re in silicides, on a metal's site", "Re in silicides, on a non-metal's site"], "method": "Plane-wave PAW DFT in our DFT code, in a neutral periodic cell of the ideal crystal, of fixed size, at 0 K, with no zero-point energy or spin–orbit coupling. The learned potential PET-OMat-S 1.0 proposed starting structures, and gives none of the values. r²SCAN relaxed them with quicker settings: a 2×2×2 k-mesh, a smearing of 0.2 eV, coarser grids, larger cores for a host's late metals, and plane waves that fade out around 390 eV. r²SCAN's energies are single points at those structures, on a 5×5×5 mesh (interpolated from a coarser one) with that cutoff at 450 eV and a search for lower electronic and magnetic states, and are extrapolated from a smearing of 0.1 eV to none. PBEsol, RPBE and optB86b-vdW gave single points on the coarse mesh, with spin only where r²SCAN has moments and with those structures stretched to each one's own lattice, and take r²SCAN's correction for the mesh.", "definitions": "A solution energy is that of putting one guest atom in the crystal, and is positive where that costs energy. The guest comes from hexagonal close-packed Re. A removed host atom goes to a reservoir at either of two limits. Each is where the host meets that pure element (hexagonal close-packed Ti; diamond-cubic Si) or, if that comes first, where the other element's vacancies cost nothing. Each method has its own limits, which are named as in r²SCAN. These are outer bounds, which ignore antisites, the host's other compounds and any that the guest would form. A relaxation volume is by how much the defect would swell the crystal at a fixed shape (which the bulk modulus also assumes), from the cell's pressure. The strain energy is roughly what that swelling would take off the solution energy, and hasn't been taken off. A route's highest saddle includes the making of any vacancy, and so is its activation energy in equilibrium, along its easiest direction. Routes and sites that aren't listed aren't compared, and may be lower.", "known_errors": "These solution energies haven't been checked against measurements. Interstitials' barriers in compounds haven't been checked against measurements. In compounds, activation energies were on average 51% off the measured ones, and 9 of 10 were too high. That misses our mark for the values. In tests, a final mesh 1.6 times as dense moved 9 solution energies by 0.03 eV on average (0.9% of their size, and 0.06 eV at most). Cells of twice the size moved 15 solution energies by 0.05 eV on average (1.4% of their size, and 0.19 eV at most). VASP in our DFT code's place moved 9 solution energies by 0.01 eV on average (0.3% of their size, and 0.03 eV at most).", "doubts": ["Some of these results are doubtful; see the notes after them."], "host": {"name": "C49 TiSi₂", "structure": "ZrSi₂ type (C49)", "space_group": "Cmcm (63)", "r²SCAN lattice constants, Å": [3.527, 13.514, 3.565], "r²SCAN bulk modulus, GPa": 139, "supercell": "120 sites, at least 13.2 Å from their images", "formation energy, eV per atom": {"r²SCAN": -0.55, "PBEsol": -0.67, "RPBE": -0.52, "optB86b-vdW": -0.57}, "r²SCAN mean Bader charges, e": {"Ti": 1.25, "Si": -0.62}, "r²SCAN chemical potentials, in eV from the pure elements'": {"Ti-rich (where Si vacancies cost nothing)": {"Ti": -0.25, "Si": -0.71}, "Si-rich": {"Ti": -1.66, "Si": 0.0}}}, "sites": {"on the Ti site": {"solution energy, eV": {"against pure Ti": {"r²SCAN": 2.4, "PBEsol": 2.38, "RPBE": 2.26, "optB86b-vdW": 2.38}, "Ti-rich (where Si vacancies cost nothing)": {"r²SCAN": 2.15, "PBEsol": 2.38, "RPBE": 2.07, "optB86b-vdW": 2.38}, "Si-rich": {"r²SCAN": 0.74, "PBEsol": 0.36, "RPBE": 0.69, "optB86b-vdW": 0.68}}, "agreement": "r²SCAN, PBEsol, RPBE and optB86b-vdW put its value against pure Ti from 2.26 to 2.40 eV, a spread of 6% of r²SCAN's value.", "in r²SCAN": {"guest's nearest atoms' distances, Å": {"Si": [2.57, 2.57, 2.57, 2.57, 2.59, 2.59, 2.59, 2.6, 2.99, 2.99]}, "guest's Bader charge, e": -0.49, "guest's Bader volume, Å³": 18.1, "guest's moment, μB": 0.0, "relaxation volume, Å³": -2.2, "those distances in the perfect crystal, Å": {"Si": [2.58, 2.58, 2.58, 2.58, 2.66, 2.66, 2.66, 2.66, 2.81, 2.81], "Ti": [3.31, 3.31]}, "guest's distance from the site, Å": 0.17, "largest move of a host atom, Å": 0.07, "strain energy of the fixed cell, eV": 0.0, "atoms around the guest (x y z from it, Å)": "Si 0.00 -1.84 1.79; Si -1.78 -1.86 0.00; Si 0.00 -1.84 -1.80; Si 1.78 -1.86 0.00; Si -1.74 0.79 1.75; Si 1.74 0.79 1.75; Si -1.73 0.79 -1.76; Si 1.73 0.79 -1.76; Si -1.76 2.42 -0.01; Si 1.76 2.42 0.00; Ti 0.00 2.97 1.77; Ti 0.00 2.97 -1.78"}}, "on the Si site": {"solution energy, eV": {"against pure Si": {"r²SCAN": 1.27, "PBEsol": 1.48, "RPBE": 1.18, "optB86b-vdW": 1.34}, "Ti-rich (where Si vacancies cost nothing)": {"r²SCAN": 0.57, "PBEsol": 0.48, "RPBE": 0.49, "optB86b-vdW": 0.49}, "Si-rich": {"r²SCAN": 1.27, "PBEsol": 1.48, "RPBE": 1.18, "optB86b-vdW": 1.34}}, "agreement": "r²SCAN, PBEsol, RPBE and optB86b-vdW put its value against pure Si from 1.18 to 1.48 eV, a spread of 24% of r²SCAN's value.", "in r²SCAN": {"guest's nearest atoms' distances, Å": {"Si": [2.5, 2.5, 2.5, 2.5, 2.57, 2.57], "Ti": [2.55, 2.55, 2.96, 2.96]}, "guest's Bader charge, e": -0.84, "guest's Bader volume, Å³": 18.1, "guest's moment, μB": 0.0, "relaxation volume, Å³": 5.5, "those distances in the perfect crystal, Å": {"Si": [2.51, 2.51, 2.51, 2.51, 3.13, 3.13, 3.15, 3.15], "Ti": [2.66, 2.66, 2.66, 2.66]}, "guest's distance from the site, Å": 0.39, "largest move of a host atom, Å": 0.26, "strain energy of the fixed cell, eV": 0.01, "atoms around the guest (x y z from it, Å)": "Si -1.74 0.41 1.76; Si -1.74 0.41 -1.76; Si 1.74 0.41 1.76; Si 1.74 0.41 -1.76; Ti 0.00 -1.62 1.97; Ti 0.00 -1.62 -1.97; Si -1.67 -1.95 0.00; Si 1.67 -1.95 0.00; Ti 1.78 2.37 0.00; Ti -1.77 2.37 0.00; Si 0.00 2.86 -1.78; Si 0.00 2.86 1.78", "each Wyckoff site's energy over the lowest, with the quicker settings, eV": [["4c", 0.27], ["4c", 0.0]]}}, "added, as an interstitial": {"solution energy, eV": {"r²SCAN": 2.61, "PBEsol": 3.02, "RPBE": 2.44, "optB86b-vdW": 2.73}, "agreement": "r²SCAN, PBEsol, RPBE and optB86b-vdW put it from 2.44 to 3.02 eV, a spread of 22% of r²SCAN's value.", "in r²SCAN": {"form": "The guest lies off the sites, 1.89 Å from the nearest.", "guest's nearest atoms' distances, Å": {"Si": [2.25, 2.26, 2.26, 2.26, 2.26], "Ti": [2.72, 2.85, 2.86, 2.86, 2.86]}, "guest's Bader charge, e": -2.74, "guest's Bader volume, Å³": 21.8, "guest's moment, μB": 0.0, "relaxation volume, Å³": 30.5, "atoms around the guest (x y z from it, Å)": "Si 0.00 2.25 0.00; Si 2.13 -0.76 0.00; Si -2.13 -0.76 0.00; Si 0.00 -0.81 -2.11; Si 0.00 -0.81 2.11; Ti 0.00 -2.72 0.00; Ti 1.78 1.28 1.82; Ti -1.78 1.28 -1.83; Ti -1.78 1.28 1.83; Ti 1.78 1.28 -1.83", "strain energy of the fixed cell, eV": 0.24}}}, "compared": {"Ti-rich (where Si vacancies cost nothing)": {"lowest of these sites": {"r²SCAN": "Si site", "PBEsol": "Si site", "RPBE": "Si site", "optB86b-vdW": "Si site"}, "each route's highest saddle over the guest on its lowest site, eV": {"as an interstitial": {"r²SCAN": 5.24, "PBEsol": 5.53, "RPBE": 4.93, "optB86b-vdW": 5.27}, "by Ti vacancies": {"r²SCAN": 8.85, "PBEsol": 9.24, "RPBE": 8.11, "optB86b-vdW": 9.01}}, "lowest of these routes": {"r²SCAN": "as an interstitial", "PBEsol": "as an interstitial", "RPBE": "as an interstitial", "optB86b-vdW": "as an interstitial"}}, "Si-rich": {"lowest of these sites": {"r²SCAN": "Ti site", "PBEsol": "Ti site", "RPBE": "Ti site", "optB86b-vdW": "Ti site"}, "each route's highest saddle over the guest on its lowest site, eV": {"as an interstitial": {"r²SCAN": 5.06, "PBEsol": 5.64, "RPBE": 4.72, "optB86b-vdW": 5.08}, "by Ti vacancies": {"PBEsol": 5.32, "RPBE": 5.15, "optB86b-vdW": 5.43}}, "lowest of these routes": {"r²SCAN": "as an interstitial", "PBEsol": "by Ti vacancies", "RPBE": "as an interstitial", "optB86b-vdW": "as an interstitial"}}}, "notes_on_the_results": {"doubts": ["The route by Ti vacancies has doubts, which its own record lists."]}, "run_times": ["r²SCAN relaxation of the perfect supercell, in our DFT code (120 atoms): 64 s on 16 vCPUs (AMD EPYC).", "r²SCAN single points at the full cutoff, on the fine mesh with a search for lower electronic states, and on the coarse mesh, in our DFT code, 11 runs (120 to 121 atoms): 28 to 37 s each on one H100.", "single points in PBEsol, RPBE, optB86b-vdW, in our DFT code, 4 runs (120 to 121 atoms): 9 to 35 s each on one H100.", "relaxations of a reference crystal or molecule in each functional, in our DFT code, 8 runs (2 to 8 atoms): 6 to 66 s each on 8 vCPUs (AMD EPYC).", "a search for single sites' forms with the learned potential PET-OMat-S 1.0, which only proposes structures, 2 runs (120 atoms): 66 to 185 s each on 4 vCPUs (AMD EPYC).", "r²SCAN relaxations of one site, in our DFT code, 2 runs (120 atoms): 157 to 475 s each on 8 vCPUs (AMD EPYC 9755).", "a search for forms and paths with the learned potential PET-OMat-S 1.0, which only proposes structures, 2 runs (121 atoms): 1,052 to 1,258 s each on 8 vCPUs (AMD EPYC, Intel Xeon).", "a stretch of the search for the lowest path, which is many r²SCAN relaxations and elastic bands, in our DFT code (121 atoms): 417 s on one H100."]}